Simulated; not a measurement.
{"formula": "LuTaO4", "space_group": "I4_1/a", "property": "point defect", "of": {"defect": "Ta on Lu's site"}, "method": {"name": "DD-RSH-CAM supercell at one k-point, with the atoms held where r²SCAN left them after a search in PBEsol, and corrected for its size", "program": "VASP 6.6.1, with our DFT code for the band gap and the permittivities, and pydefect 0.10.1 for the correction"}, "notes": ["Charges from +2 to 0 were calculated, in a supercell of 60 atoms whose images lie 9.7 Å apart. There, at one mean-value k-point, away from Γ, VASP relaxed eleven defect structures with PBEsol, and then, with r²SCAN, the best at each charge that the defect held. A relaxation stops, often at its first step in the second functional, once it is predicted to gain under 4 meV more in the first or 8 meV in the second, and that gain is counted. One that runs out of steps may have up to 50 meV left. The size correction (after Kumagai and Oba) uses a static permittivity of 16 to 25 by axis.", "Each charge's spin was chosen at a k-point that splits degenerate levels, and in PBEsol unless another came close there, so a higher one may be the true one. Only the nearest neighbours are listed, so longer bonds may be left out.", "The remaining notes are on the crystal's structure and ground state.", "In a wide-gap oxide of Ti, V, Nb, Ta, Mo or W, the gap in r²SCAN is typically 0 to 15% below the measured edge of absorption, by our tests."], "caution": "Some of these results are doubtful; see the notes after them.", "values": {"host_band_gap_eV": 7.23, "stable_charges": [2, 1, 0], "further_charges_may_be_stable": true, "transition_levels": [{"charges": "+2/+1", "above_valence_band_eV": 4.97, "below_conduction_band_eV": 2.26}, {"charges": "+1/0", "above_valence_band_eV": 5.98, "below_conduction_band_eV": 1.25}]}, "structure": {"origin_choice": 2, "cell": {"a": 5.134, "c": 10.794}, "sites": [["Lu", "4a", 0, 0.25, 0.125], ["Ta", "4b", 0, 0.25, 0.625], ["O", "16f", 0.1848, 0.0007, 0.2834]], "relaxed_in": "r²SCAN", "starting_structure": "a guess, made by putting other elements into another crystal's structure, and relaxing or resizing it with learned potentials"}, "ground_state": {"method": "r²SCAN", "program": "our DFT code", "energy_above_hull_meV_per_atom": 14, "magnetic_order": "none"}, "notes_on_the_results": {"notes": ["VASP then ran DD-RSH-CAM on three of the defect's structures and on the perfect cell, with the atoms held. Those are the states that were stable in r²SCAN or might become so, with any other spin that lay lowest in PBEsol but that neither of the two could hold, and the hybrid hasn't tested any other charge. The valence-band top is the perfect cell's highest level, moved by r²SCAN's step from its k-point to the true top, and the gap of 7.2 eV is DD-RSH-CAM's by our DFT code. These values leave out spin–orbit coupling, which narrows the ground state's gap by 0.05 eV. DD-RSH-CAM's share of exact exchange falls from 100% at short range to 23% at long range, which is the inverse of the crystal's electronic permittivity, and is half way between at 0.3 Å. Where a band edge is made of d levels whose shell isn't full, DD-RSH-CAM's gap can be far too wide: by 1 to 3 eV in the monoxides from MnO to NiO (Liu et al., 2020, J. Phys.: Condens. Matter 32, 015502). In our tests it is 0.7 eV too wide in TiO₂, whose shell is empty, and in LiCoO₂, whose cobalt has no moment, it is 6.5 eV where HSE06 gives 4.2.", "As the Fermi level rises through the gap, the defect's charge goes from +2 to +1, then 0. (+2/+1) lies 4.97 eV above the valence-band top and 2.26 eV below the conduction-band bottom. (+1/0) lies 5.98 eV above the valence-band top and 1.25 eV below the conduction-band bottom. No negative state was found to be stable in the gap.", "Counting from the valence-band top, the study from r²SCAN's energies, in HSE06's gap of 6.0 eV, has (+2/+1) at 4.43 eV; (+1/0) at 5.05 eV. That puts (+2/+1) 1.58 eV and (+1/0) 0.96 eV below HSE06's conduction-band bottom.", "At a charge of +2, it has 8 O at 2.01 to 2.28 Å, where Lu had 8 O at 2.29 to 2.34 Å. At a charge of +1, with one unpaired electron and 87% of the atoms' spin on one Ta, it has 8 O at 2.09 to 2.27 Å, where Lu had 8 O at 2.29 to 2.34 Å. At a charge of 0, with two unpaired electrons and 71% of the atoms' spin on one Ta, it has 8 O at 2.12 to 2.33 Å, where Lu had 8 O at 2.29 to 2.34 Å.", "Where Ta has a partly filled d or f shell, its levels are less sure, since its structures and spins come from semilocal functionals, and a hybrid too can misplace such a shell. No run was made at a negative charge, since the search stops where PBEsol shows no level of the defect's own for more electrons, so such a state isn't ruled out.", "The remaining notes are on the crystal's structure and ground state.", "The crystal lies 14 meV per atom above another structure of this formula, one from the Materials Project in space group P2/c."], "on_the_method": {"known_error": "This sort of defect wasn't checked systematically, but donors' levels deeper than 0.1 eV were 0.4 eV from measured ones on average, and anion vacancies' 0.2 eV."}}, "run_times": {"this_property": ["Our DFT code, r²SCAN DFPT permittivity and Born charges with their ground state (12 atoms, 75 k-points, further k-points of its own for the field's response): 7 s on 16 vCPUs (AMD EPYC).", "Our DFT code, RPA@r²SCAN dielectric matrix at one q-point with its ground state (12 atoms, 9 k-points, 1,277 empty bands, 150 eV screening cutoff): 27 s on 16 vCPUs (Intel Xeon).", "Our DFT code, DD-RSH-CAM single point (12 atoms, 32 k-points): 13 s on 16 vCPUs (AMD EPYC).", "Our DFT code, DD-RSH-CAM's screened stand-in single point with band energies (12 atoms, 32 k-points, bands at 2 k-points): 28 s on 16 vCPUs (Intel Xeon).", "Our DFT code, r²SCAN single point (12 atoms, 75 k-points): 9 s on 4 vCPUs (Intel Xeon).", "Our DFT code, HSE06 single point with band energies (12 atoms, 32 k-points, bands at 2 k-points): 15 s on 16 vCPUs (AMD EPYC).", "Our DFT code, r²SCAN single point with band energies (12 atoms, 128 k-points, bands at 4 k-points): 12 s on 4 vCPUs (Intel Xeon).", "Our DFT code, r²SCAN DFPT Γ-point phonons, permittivity and Born charges with their ground state (12 atoms, 75 k-points, further k-points of its own for the field's response): 17 s on 16 vCPUs (AMD EPYC).", "pydefect, finite-size charge corrections, 9 runs: 2 s each on 4 vCPUs, summing to 18 s.", "Its runs, timed or not, include those on the perfect crystal, and the semilocal search for the defect's structures."]}}